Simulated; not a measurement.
{"formula": "AgCrSnCl6", "space_group": "P312", "property": "refractive index and optical absorption", "method": {"name": "r²SCAN+U+rVV10 by independent particles, moved to HSE06's gap, without excitons, local fields, phonons or spin–orbit coupling", "program": "dft", "known_error": "We have no test on magnets, and in our tests on 54 other crystals with direct gaps over 1.2 eV, it missed the refractive index measured below the gap by 3% on average."}, "notes": ["In a magnet one shift for all transitions is crude, and those within an ion's own shell, which colour many such crystals, are missing.", "The onsets share the error of HSE06's gap. In our tests on 44 magnetic insulators of 3d metals, HSE06 missed the measured gap, mostly an edge of absorption, by 0.7 eV on average, and was usually too wide.", "The remaining notes are on the crystal's structure and ground state.", "In our tests on five chlorides and bromides, the gap in r²SCAN with a U was up to 1.5 eV too narrow.", "r²SCAN+U+rVV10 can choose the wrong magnetic order, or give one to a crystal that really has none."], "caution": "Some of these results are doubtful; see the notes after them.", "values": {"refractive_index_at_long_wavelengths": 2.14, "electronic_permittivity": 4.58, "refractive_index_at_589_nm": 2.33, "refractive_index_at_589_nm_by_polarisation": {"across c": 2.32, "along c": 2.37}, "birefringence_at_long_wavelengths": 0.009, "birefringence_at_589_nm": 0.051, "abbe_number": null, "onset_of_direct_absorption_at_1_per_μm_eV": 2.35, "onset_above_band_gap_eV": 0.28, "onset_of_direct_absorption_at_10_per_μm_eV": 2.69, "direct_absorption_at_589_nm_per_μm": 0, "efficiency_of_an_ideal_solar_cell_0.5_μm_thick_by_direct_absorption_percent": 13.2}, "structure": {"cell": {"a": 6.564, "c": 5.926}, "sites": [["Ag", "1a", 0, 0, 0], ["Cr", "1c", "1/3", "2/3", 0], ["Sn", "1f", "2/3", "1/3", 0.5], ["Cl", "6l", 0.0413, 0.3706, 0.2325]], "relaxed_in": "r²SCAN+U+rVV10 (U = 1 eV on Cr)", "starting_structure": "a calculated one from the Alexandria database"}, "ground_state": {"method": "r²SCAN+U+rVV10", "program": "dft", "energy_above_hull_meV_per_atom": 65, "magnetic_order": "antiferromagnetic"}, "notes_on_the_results": {"notes": ["Every transition is moved up by 1.01 eV, which makes the least direct gap 2.35 eV, as in HSE06. The band gap in HSE06 is 2.07 eV, and without phonons nothing is absorbed between the two.", "The transition across r²SCAN+U+rVV10's least direct gap is weak: its Kane energy 2|p|²/m is 0.04 eV, as a mean over polarisations (0.05 across c and 0.02 along c). The first transition at that point whose mean Kane energy is 1 eV or more lies 2.84 eV higher.", "The polarisations' onsets lie close together: their spread, from where one reaches 1 per μm to where all do, is 0.01 eV.", "Up to 9 eV, the mean ε₂, smoothed by 0.1 eV, has peaks of 1.7 at 2.7 eV, 2.1 at 3.3 eV, 4.0 at 5.1 eV and 4.7 at 6.3 eV.", "The mean index rises by 0.1989 from 656 to 486 nm, for an Abbe number of 6.7, which doesn't count, since the crystal absorbs at or near those wavelengths.", "Sunlight (AM1.5G) offers 13.1 mA/cm² above the band gap of 2.07 eV, of which a film 500 nm thick on a mirror, with no reflection at its front, absorbs 8.1 by direct transitions. With only the radiative loss of a perfect absorber with that gap, a film's efficiency would be 13.2%.", "The order of its spins splits polarisations that the given structure makes alike, so the spread of the onsets is unsure, and the birefringence may owe something to that order."]}, "run_times": {"this_property": ["HSE06 single point with band energies (18 atoms, 18 k-points, bands at 9 k-points, spin-polarised): 1.7 min on 16 vCPUs (AMD EPYC).", "r²SCAN+U+rVV10 single point with independent-particle optics (18 atoms, 144 k-points, 180 bands, k·p interpolation between the k-points, spin-polarised): 93 s on 16 vCPUs (AMD EPYC).", "r²SCAN+U+rVV10 single point with independent-particle optics (18 atoms, 144 k-points, 1 k-point for the optics, 37 empty bands, spin-polarised): 80 s on 16 vCPUs (AMD EPYC).", "Together these used 74 vCPU-minutes."]}}